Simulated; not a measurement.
{"property": "capture of carriers at a defect's level", "host": "β-Si₃N₄", "formula": "Si3N4", "space_group": "P6_3/m", "defect": "Bi on a site of Si", "symbol": "Bi_Si", "level": "(+1/0)", "series": ["Capture at the levels of Bi_Si in β-Si₃N₄", "Capture at the (+1/0) level of Bi_Si in β-Si₃N₄, alone and with a neighbouring defect", "Capture at the (+1/0) level of defects on a site of Si in β-Si₃N₄", "Capture at the (+1/0) level of Bi on a cation's site, in several hosts"], "method": "Every value is calculated by DFT, and not measured, in our plane-wave PAW DFT code. Each is under its method's name: the screened hybrid HSE06; DD-r²SCAN, which is r²SCAN with a share of 1/ε∞ = 0.248 of unscreened exact exchange; the middle-range hybrid HISS; or plain r²SCAN, whose gap is too narrow. The cell has 168 sites, on r²SCAN's lattice, with one mean-value k-point and smooth cutoffs centred on 480 eV (HSE06 and HISS) and 510 eV (DD-r²SCAN and r²SCAN). Each charge's start came from a search of many sites, shapes and spins in r²SCAN and HSE06. HSE06 relaxed those starts. To find two states that a downhill path joins, one charge's structure is then given the other charge and relaxed. Each method relaxed both states at those spins, and followed each along the line through the minima, with closed shells kept unpolarised. Lower electronic states were searched for at both minima's structures, and not at the other points. The points take a looser SCF tolerance than the default, which moved a test's energy by under 0.2 meV. Where the carrier leaves its orbital on the defect, the difference of the two curves is extended as a straight line. Levels have Kumagai and Oba's correction (Phys. Rev. B 89, 195205), and count from that method's own band edges. The ions beyond the cell are added, as a second vibration that a point charge displaces, to the relaxation energies, Huang–Rhys factors, light, barriers and cross-sections. Cross-sections follow Alkauskas, Yan and Van de Walle (Phys. Rev. B 90, 075202), on each method's anharmonic curves. All take HSE06's electron–phonon coupling with the bands within 26 meV of the edge, uncorrected for the cell's charge, and a point charge's Sommerfeld factor at HSE06's harmonic mean mass. That analysis is by our own code. There is no spin–orbit coupling, dispersion term, vibrational entropy or narrowing of the gap by vibrations.", "lab_check": {"result": "This kind missed most of the marks that were set before it was compared with measurements. Only its levels passed. The figures are HSE06's, mostly for Si, Ge and GaN, and no gate oxide or silicon nitride was checked.", "levels": "Passed in HSE06 and DD-r²SCAN, and missed in the other two. 55 of 57 were found, and missed by 0.13 eV on average (10% of the gap), and by up to 0.67. DD-r²SCAN's missed by 0.13, HISS's by 0.18 and r²SCAN's by 0.28. Differences within a host missed by 0.14 eV, which is 90% of their mean size, though those over 0.2 eV had the right sign in 93% of pairs. The only three in oxides (Ga₂O₃ and ZnO) were all about 0.4 eV too shallow (34 to 71% of their depth). HSE06's gaps of GaN and AlN are 8% too narrow, and the other hybrids' 5 to 16% too wide. Oxides' gaps may be further off.", "relaxation_energies": "Missed. 20 were too large by 0.17 eV on average (53% of the measured mean), as an offset and not a factor, and the other hybrids' were larger still. In GaN about 0.07 eV of that comes from how the measured ones are defined. Changes within a host were good to 28%, and those over 0.1 eV had the right sign in 96% of pairs. Ten phonon energies were 37% too low, largely as they leave out the ions beyond the cell.", "light": "Missed. All 16 energies were too low, by 0.45 eV on average (17%; DD-r²SCAN's missed by 12% and HISS's by 11%) and by up to 1.3 in ZnO, though changes over 0.2 eV within a host all had the right sign. Ten widths in GaN were within 11% on average, but their order was unreliable.", "cross_sections": "Missed badly. 30 of 44 got a value. The 16 that release under three times their relaxation energy were off by a median factor of 10, and by up to 10⁵. The other 14 were off by a median factor of about 6,000, and by up to 10¹⁰ or more, nearly all too low, as were all 7 at attractive centres.", "barriers": "Missed. The cross-sections' own had a value for only 11, which missed by 0.02 eV on average, or as much as their size. Of the 16 classical barriers on the curves, 8 were under 0.1 eV, and the rest were 0.12 to 2.3 eV. So a high barrier or a small cross-section here doesn't show that the real capture is slow."}, "known_error": "A random sample, of 69 levels of 25 defects, was repeated in HSE06 in a cell about twice as large, at one k-point. In gaps over 2 eV the levels moved by 0.3% of the gap on average, the relaxation energies by 1.5% of their mean and the barriers by 5% of theirs. In narrower gaps those were 1.3%, 7% and 27%, the last mostly in a few cases. Cross-sections typically moved under twofold, but at worst by over 10⁵ (in Ge). By the later, fuller set of those repeats, about one in nine distances between the minima, and one in seven Huang–Rhys factors, moved by 10% or more. Searching 26 crossings in all coordinates changed their barriers by about 20% of their mean, and lowered 5 by over 0.1 eV. In a small cell, VASP's HSE06 repeated 172 sums of the two relaxation energies to 0.3% of their mean in the wider gaps, and to 0.5% in the narrower. In one more it ended in another electronic state, and was 55% higher. A barrier that rests on an extended curve is rough. Searching 47 defects again, with three times the random moves, found a state that was over 0.1 eV lower at 5 of their 154 stable charges (3%), all in oxides.", "definitions": "Q is the mass-weighted distance along the straight line from the higher charge's minimum (x = 0) to the lower's (x = 1). A charge's relaxation energy is its energy at the other's structure above its own minimum. Its phonon energy is from the cell's curvature along Q about that minimum, and its Huang–Rhys factor counts the phonons in its relaxation. A barrier on the curves is the least classical energy at which the two states meet, with the carrier at its band's edge. Tunnelling or a crossing off the line can make a real activation energy far lower, and a repulsive centre's field adds to it. Marcus's is (released − λ)²/4λ, for the mean relaxation energy λ, where the two are within twofold. A capture is inverted if it releases more than the final charge's relaxation energy. Light's energies are vertical ones, between the level and that band's edge. They're given where they lie in the gap and both charges keep the carrier on the defect, and don't show that it glows. A width is at half height, for a Gaussian. It takes one vibration along the line for all those in the cell, and so is narrower than they would give wherever soft and stiff ones both take part. A cross-section is for direct capture by many phonons alone, into one final structure, and is the coefficient over √(3kT/m), with the density-of-states mass. It leaves out capture through excited or hydrogen-like states, other vibrations, Auger capture and light, so a real one can be far larger. The carrier is taken to be in its band, though many oxides trap holes by themselves. A host's atom between the sites, with an empty site beside it, has sometimes just swung aside by about 1 Å, with its bonds whole. A small v is a vacancy.", "notes_with_values_in_HSE06_unless_they_name_another_method": ["Some of these results are doubtful; see the notes after them."], "band_gap_eV": {"HSE06": 5.77, "DD-r²SCAN": 6.95, "HISS": 6.62, "r²SCAN": 4.99}, "level_above_valence_band_eV": {"HSE06": 2.16, "DD-r²SCAN": 2.67, "HISS": 2.75, "r²SCAN": 1.44}, "distance_between_the_minima_u½Å": {"HSE06": 1.28, "DD-r²SCAN": 1.29, "HISS": 1.34, "r²SCAN": 1.18}, "longest_move_of_an_atom_Å": {"HSE06": 0.13, "DD-r²SCAN": 0.13, "HISS": 0.14, "r²SCAN": 0.12}, "part_of_each_relaxation_energy_from_ions_beyond_the_cell_eV": 0.21, "states": [{"charge": 1, "net_spin_μB": 0, "structure_in_HSE06": "One Bi lies on a 4-fold site of Si, with 4 N at 2.00 to 2.02 Å.", "relaxation_energy_eV": {"HSE06": 0.86, "DD-r²SCAN": 0.9, "HISS": 0.97, "r²SCAN": 0.77}, "phonon_energy_meV": {"HSE06": 60, "DD-r²SCAN": 62, "HISS": 62, "r²SCAN": 61}, "Huang_Rhys_factor": {"HSE06": 12.0, "DD-r²SCAN": 13.0, "HISS": 14.0, "r²SCAN": 11.0}}, {"charge": 0, "net_spin_μB": 1, "structure_in_HSE06": "One Bi lies on a 4-fold site of Si, with 4 N at 2.09 to 2.11 Å.", "relaxation_energy_eV": {"HSE06": 0.9, "DD-r²SCAN": 0.95, "HISS": 1.01, "r²SCAN": 0.83}, "phonon_energy_meV": {"HSE06": 58, "DD-r²SCAN": 59, "HISS": 59, "r²SCAN": 60}, "Huang_Rhys_factor": {"HSE06": 14.0, "DD-r²SCAN": 14.0, "HISS": 15.0, "r²SCAN": 12.0}}], "electron_capture": {"reaction": "Bi_Si(+1) + e⁻ → Bi_Si(0)", "centre": "attractive", "energy_released_eV": {"HSE06": 3.6, "DD-r²SCAN": 4.28, "HISS": 3.88, "r²SCAN": 3.55}, "barrier_on_the_curves_eV": {"DD-r²SCAN": "over 2.5"}, "Marcus's_barrier_eV": {"HSE06": 2.11, "DD-r²SCAN": "over 2.5", "HISS": 2.12, "r²SCAN": 2.38}, "emitted_light_eV": {"HSE06": 2.7, "DD-r²SCAN": 3.34, "HISS": 2.87, "r²SCAN": 2.72}, "its_width_at_0_K_eV": {"HSE06": 0.62, "DD-r²SCAN": 0.64, "HISS": 0.65, "r²SCAN": 0.61}, "absorbed_light_that_frees_the_carrier_eV": {"HSE06": 4.46, "DD-r²SCAN": 5.18, "HISS": 4.85, "r²SCAN": 4.32}, "doubts_on_the_cross_section": "In HSE06 the capture releases over three times its relaxation energy, where one vibration gives far too little, and other routes usually take over. An attractive centre often captures much faster through its hydrogen-like states.", "direct_multiphonon_cross_section_at_300_K_cm²": {"HSE06": "under 1e-24", "DD-r²SCAN": "under 1e-24", "HISS": "under 1e-24", "r²SCAN": "under 1e-24"}, "in_HSE06": {"coupling_eV_per_u½Å": 0.0059, "coupling_taken_at": "Bi_Si(0)", "Sommerfeld_factor_at_300_K": 14.0}}, "hole_capture": {"reaction": "Bi_Si(0) + h⁺ → Bi_Si(+1)", "centre": "neutral", "energy_released_eV": {"HSE06": 2.16, "DD-r²SCAN": 2.67, "HISS": 2.75, "r²SCAN": 1.44}, "Marcus's_barrier_eV": {"HSE06": 0.47, "DD-r²SCAN": 0.82, "HISS": 0.78, "r²SCAN": 0.13}, "emitted_light_eV": {"HSE06": 1.3, "DD-r²SCAN": 1.77, "HISS": 1.78, "r²SCAN": 0.67}, "its_width_at_0_K_eV": {"HSE06": 0.58, "DD-r²SCAN": 0.6, "HISS": 0.62}, "absorbed_light_that_frees_the_carrier_eV": {"HSE06": 3.06, "DD-r²SCAN": 3.62, "HISS": 3.75, "r²SCAN": 2.26}, "direct_multiphonon_cross_section_at_300_K_cm²": {"HSE06": 7.8e-20, "DD-r²SCAN": 3.7e-22, "HISS": 5.7e-22, "r²SCAN": 2e-17}, "its_range_among_the_hybrids_in_decades": 2.3, "in_HSE06": {"coupling_eV_per_u½Å": 0.0095, "coupling_taken_at": "Bi_Si(+1)", "Sommerfeld_factor_at_300_K": 1.0, "coefficient_at_300_K_cm³_per_s": 9e-13, "cross_section_cm²": {"150 K": 6.3e-20, "450 K": 1.5e-19}, "its_activation_energy_near_300_K_eV": 0.03}}, "agreement_between_methods": {"the_level_lies": {"in the gap's lower half": "HSE06, DD-r²SCAN, HISS and r²SCAN"}, "the_lower_barrier_on_the_curves_is": {"the hole's": "HSE06, DD-r²SCAN, HISS and r²SCAN"}, "the_electron's_capture_is": {"inverted": "HSE06, DD-r²SCAN, HISS and r²SCAN"}, "the_hole's_capture_is": {"inverted": "HSE06, DD-r²SCAN, HISS and r²SCAN"}, "range_of_λ_among_the_hybrids_as_percent_of_its_mean": 12}, "atoms_in_HSE06": {"orbital_that_takes_the_carrier": "By Löwdin's projections at x = 0.5 and one k-point, which can make like atoms differ, it has 32% on Bi1 (mostly s), 17% on N3 (mostly p), 17% on N2 (mostly p), 12% on N1 (mostly p) and 8% on N4 (mostly p), and 1% on the half of the atoms that is furthest from the defect.", "bonds_and_near_distances_that_change_most_Å_from_+1_to_0": ["N2–N3 3.42 → 3.66", "N3–Bi1 2.006 → 2.108", "N2–Bi1 2.006 → 2.107", "N1–Bi1 2.005 → 2.087", "N4–Bi1 2.024 → 2.089", "N3–Si1 1.721 → 1.673", "Si2–N2 1.721 → 1.674"], "columns": "atom | place at x = 0, in Å from the defect's middle | move to x = 1, in Å | moments at x = 0 and 1, in μB | Bader charges likewise", "nearest_atoms": ["Bi1 | 0.00 0.00 0.00 | -0.05 0.02 0.00 | 0.00 0.21 | 2.24 1.93", "N1 | 1.89 0.68 0.00 | 0.04 0.01 0.00 | 0.00 0.13 | -1.97 -2.09", "N2 | -0.98 0.38 1.71 | -0.04 0.03 0.12 | 0.00 0.20 | -1.97 -2.08", "N3 | -0.98 0.38 -1.71 | -0.04 0.03 -0.12 | 0.00 0.20 | -1.97 -2.08", "N4 | 0.23 -2.01 0.00 | 0.03 -0.04 0.00 | 0.00 0.08 | -2.05 -2.13", "Si1 | 0.00 -0.13 -3.03 | -0.01 0.00 -0.02 | 0.00 0.01 | 3.19 3.20", "Si2 | 0.00 -0.13 3.03 | -0.01 0.00 0.02 | 0.00 0.01 | 3.19 3.20", "N5 | -3.30 0.59 -2.96 | -0.04 0.03 -0.02 | 0.00 0.01 | -2.38 -2.39"]}, "curves_in_HSE06": {"columns": "x | Q in u½Å | the cell's energy in eV above its own minimum, of Bi_Si(+1) | of Bi_Si(0). Brackets mark a point that the curve leaves out, as one charge's electrons are changing their state there or before it, and a dash one that wasn't obtained.", "points": ["-1.77 | -2.27 | 2.616 | 5.716", "-1.33 | -1.70 | 1.415 | 3.990", "-0.89 | -1.14 | 0.615 | 2.595", "-0.45 | -0.58 | 0.151 | 1.496", "0.00 | 0.00 | 0.000 | 0.693", "0.25 | 0.32 | 0.044 | 0.385", "0.50 | 0.64 | 0.171 | 0.168", "0.75 | 0.96 | 0.376 | 0.041", "1.00 | 1.28 | 0.653 | 0.000", "1.46 | 1.87 | 1.327 | 0.133", "1.98 | 2.53 | 2.318 | 0.586", "2.53 | 3.24 | 3.572 | 1.383", "3.13 | 4.01 | (5.064) | 2.578"]}, "host_crystal": {"primitive_cell_Å": ["0.0000 0.0000 -2.9061", "3.8027 -6.5865 0.0000", "-7.6055 0.0000 0.0000"], "supercell_matrix": [[0, 2, 1], [0, 1, -1], [-4, -1, 0]], "nearest_image_Å": 13.2, "means_over_directions_in_r²SCAN": {"optical_permittivity": 4.02, "static_permittivity": 7.75, "mean_longitudinal_optical_phonon_meV": 130}, "masses_of_one_band_and_valley_in_HSE06": {"electron": {"density_of_states": 0.71, "harmonic_mean": 0.47}, "hole": {"density_of_states": 1.0, "harmonic_mean": 0.96}}}, "notes_on_the_results": {"notes_with_values_in_HSE06_unless_they_name_another_method": ["Bi_Si(0) is never the lowest charge (a negative U), by at least 0.18 eV: +1 and -1 are equal at 1.98 eV from the valence band's edge."]}, "run_times": ["HSE06 relaxation and search for lower electronic states in our DFT code (168 atoms): 16 s on one H100.", "HSE06 relaxation and search for lower electronic states in our DFT code, 2 runs (168 atoms): 16 to 17 s each on one H200.", "HSE06 in our DFT code: both charges' relaxations, the points of both curves, and the searches for lower electronic states (168 atoms): 142 s on one H200.", "HSE06 relaxation of the perfect supercell, and band edges in the primitive cell, in our DFT code (168 atoms): 27 s on one H200.", "HSE06 electron–phonon couplings with the band edges in our DFT code (168 atoms): 90 s on one H200.", "DD-r²SCAN in our DFT code: both charges' relaxations, the points of both curves, and the searches for lower electronic states (168 atoms): 138 s on one H200.", "DD-r²SCAN relaxation of the perfect supercell, and band edges in the primitive cell, in our DFT code (168 atoms): 17 s on one H200.", "HISS in our DFT code: both charges' relaxations, the points of both curves, and the searches for lower electronic states (168 atoms): 190 s on one H200.", "HISS relaxation of the perfect supercell, and band edges in the primitive cell, in our DFT code (168 atoms): 37 s on one H200.", "r²SCAN in our DFT code: both charges' relaxations, the points of both curves, and the searches for lower electronic states (168 atoms): 404 s on 32 vCPUs (Intel Xeon).", "r²SCAN relaxation of the perfect supercell, and band edges in the primitive cell, in our DFT code (168 atoms): 12 s on 32 vCPUs (AMD EPYC)."]}